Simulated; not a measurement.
{"title": "A matched pair for the selective deposition of HfO₂: Hf(NMe₂)₄, with no inhibitor, on hydroxylated SiGe and on HfO₂", "precursor": "Hf(NMe₂)₄ [tetrakis(dimethylamido)hafnium]", "series": ["Selective deposition: Hf(NMe₂)₄ [tetrakis(dimethylamido)hafnium], with no inhibitor, on two surfaces. The first is each member in turn, and the second is amorphous HfO₂ with 6.7 OH per nm²"], "method": "Plane-wave PAW DFT, on periodic slabs. Learned potentials quenched any glass and proposed the poses and paths, and r²SCAN+rVV10 refined the lowest, so it gives the structures, bond lengths and charges. The other functionals' energies are single points on those structures, with hybrids only where the slab has a gap. A lower pose or path may exist, and only a few sorts of first reaction were searched.", "known_errors": "Such calculations failed our test of whether they predict a measured selectivity. A kinetic rule, which we fixed beforehand, turned their energies into a call of growth on one surface, on the other, or with no selectivity. It was right for 22 of 50 published cases (44%), where always saying “no selectivity” is right for 25. Of the 25 selective cases it got 6 and had 3 backwards, and it called 9 of the other 25 selective. Where all the functionals agreed it was right for 19 of 38. On 24 further cases it got 11, as does that same guess. This tests the slabs, the energies and that rule together, and says nothing of any one energy's accuracy. The simpler comparisons of rates that are given here weren't tested themselves, and neither they nor the methods' agreement should be read as a forecast of whether or where a film grows. Each surface is one small, ideal patch, which is taken to stay as it is. A rate is that of the most reactive site that was found, however scarce, so a face with few such sites can seem as reactive as one with many. Steps, grain boundaries, dirt, later reactions, the precursor's decomposition in the gas and the growth of nuclei are left out, so a ratio of first steps' rates isn't a film's selectivity. This method's transition states missed our check against measurements: r²SCAN+rVV10 put 18 of 19, mostly of small molecules on silicon and metals, lower against the gas than experiments do, and was off by 0.38 eV on average (76% of their mean size, or 3.7 decades in a rate at 250 °C), and rev-vdW-DF2 by 0.30 eV (59%). A second check judged r²SCAN+rVV10's mean errors by pass marks that we fixed beforehand. Its measurements are mostly of small molecules, and its desorptions mostly of weakly bound ones, near 200 K. The 55 free-energy barriers to desorption from metals were 22% off, mostly too high, which passes, but is no better than guessing one value for all (rev-vdW-DF2 was 30% off, mostly too low, and misses). Without Au and Ag r²SCAN+rVV10's error is 32%, which would miss. The 31 on bare oxides and graphite were 18% off, which passes (rev-vdW-DF2 was 29% off, and misses). The 20 prefactors of desorption were 1.5 decades off, mostly too high, which only just passes, but is no better than guessing one value for all. The 16 free-energy barriers to a first reaction on metals were 26% off, mostly too low, which misses (rev-vdW-DF2 was 26% off, mostly too low, and misses). The 14 free-energy barriers to a layer's decomposition on metals were 51% off, mostly too high, which misses, and is no better than guessing one value for all (rev-vdW-DF2 was 50% off, and misses). The worst was four times too high, in a perfect layer that left its fragments no free site, and 3 more layers gave no value. The 10 chances that a precursor reacts at a collision were 4.2 decades off, too high in 8, which misses, and is no better than guessing one value for all (rev-vdW-DF2 was 4.0 decades off, too high in 8, and misses). About half of those references are our estimates from the dose that saturates a face, whereas the calculation is for its best site. The 12 chances that H₂ or CH₄ reacts at a collision with a metal were 1.6 decades off, too high in 12, which passes (rev-vdW-DF2 was 1.0 decades off, too high in 10, and passes). The 43 full layers' densities were 27% off, which misses. On metals the outcome was right for 42 of 43 molecules that react on heating, and 18 of 27 that leave whole, which misses. Another 5 of its slowest cases hadn't ended. No rate was checked for a precursor of Mo, Ru or Hf, on a native oxide, or for any precursor on a layer.", "definitions": "Energies are electronic ones, in eV, with no zero-point term. A binding energy, a top and a reaction energy count from the surface and the molecule apart, and are negative where they lie lower. A reaction's top is its highest saddle, or what stands in for one, and its products may lie higher still. Its barrier is that top above the whole molecule's bound state, as it's given. No barrier was searched between that state and the gas or a path's start, so the desorption barrier is taken as the binding's size. A reaction's values are those of the site where its path was followed, and its product may lie lower at another. A table of the fastest reaction's rates takes each method's own fastest at each temperature. A star marks what is bound to the surface, and ·H a molecule or ligand that has taken up a hydrogen.", "rates": {"about": "Rates are by transition-state theory, from each named method's energies on r²SCAN+rVV10's structures, with a value for each temperature. The spread is the range of the methods' logarithms. rev-vdW-DF2 and optB88-vdW are close kin, so their agreement shows little. Gases are ideal, with their translation, rigid rotation, symmetry number and spin. Calculated vibrations are r²SCAN+rVV10's harmonic ones, of the whole molecule and of the surface's light atoms that it engages. A small imaginary one counts as real, and any under 50 cm⁻¹ is raised to that. Estimated vibrations come from a rule of ours, which turns a gas's rigid motions into soft vibrations and is fitted to calculated ones, so their prefactors are only typical ones. On 919 calculated states, most of them outside that fit, it misses the free energy's thermal part by 12% on average (about 13-fold in a rate at 280 °C), and by far more with bulky ligands, so it's shifted to match a like calculated state where there is one. Every site is taken to cover 0.2 nm², to match the calculated one, to ignore its neighbours and to trap each molecule that strikes it while it's empty. Desorption follows from that by detailed balance. “At once” marks a constant over kT/h, about 10¹³ s⁻¹, where this theory fails and no spread is given. A reaction's rate is how fast an unreacted site is converted for good, if that were its only reaction. A product can fall back until its by-product leaves, or until a further step uses it up, which is assumed to take a second. Only the time that a site spends unreacted is counted, so a rate can exceed that step's. A reaction with no barrier, whose product lies below the bound molecule, is taken straight from the gas, with no wait as that molecule, so its rate is an upper limit. The rate includes the wait for a molecule, so it can't exceed the collisions, and methods that all reach that limit may still differ on the barrier. Tunnelling, other conformers and a weakly bound molecule's free gliding are left out, so the spread isn't the whole error. These are single steps on an ideal face, and not rates of growth.", "celsius": [150, 250, 350], "pressures_Pa": {"precursor": 10}}, "surfaces": {"hydroxylated SiGe": {"is": "Si₀.₅Ge₀.₅(100), with OH on each dimer's Si and H on its Ge, on alternate sides of the row", "note": "The alloy is one random arrangement, with each layer half Ge and every dimer Si–Ge, whereas Ge gathers at a real face.", "slab's_band_edges_from_the_vacuum_eV": {"r²SCAN+rVV10": {"highest_filled": -4.72, "lowest_empty": -3.24}, "HSE06-D3(BJ)": {"highest_filled": -4.98, "lowest_empty": -3.09}}}, "HfO₂": {"is": "amorphous HfO₂ with 6.7 OH per nm²", "note": "This is one patch of 1.2 nm² of one glass, whose sites differ from each other and from other patches'.", "slab's_band_edges_from_the_vacuum_eV": {"r²SCAN+rVV10": {"highest_filled": -5.69, "lowest_empty": -1.4}, "HSE06-D3(BJ)": {"highest_filled": -6.39, "lowest_empty": -1.07}}}}, "precursor_on_the_clean_surfaces": {"hydroxylated SiGe": {"cell": "1.22 nm², 84 atoms before the gas, 2×2 k-points and 540 eV", "whole_molecule": {"held_by": "1 bond between its N and the face's Si, 1 bond between its Hf and the face's O and 1 hydrogen bond between its N and the face's H", "shortest_distances_Å": {"its N to the face's Si": 1.91, "its Hf to the face's O": 2.21, "its N to the face's H": 2.01}, "its_most_stretched_bond": "Hf–N, by 12%", "binding_energy_eV": {"r²SCAN+rVV10": -1.14, "rev-vdW-DF2": -0.9, "optB88-vdW": -1.18, "HSE06-D3(BJ)": -1.15, "ωB97M-V": -1.21, "spread": "0.31 eV (27%)"}, "vibrations": "calculated", "desorption": {"log10_rate_constant_per_second": {"r²SCAN+rVV10": [11.7, "at once", "at once"], "rev-vdW-DF2": ["at once", "at once", "at once"], "optB88-vdW": [11.1, "at once", "at once"], "HSE06-D3(BJ)": [11.5, "at once", "at once"], "ωB97M-V": [10.7, "at once", "at once"]}}}, "fastest_reaction_by_r²SCAN+rVV10_at_250_C": {"equation": "O–H* + Hf(NMe₂)₄ → O–Hf(NMe₂)₃* + HNMe₂", "doubts": ["Some of these results are doubtful; see the notes after them."], "sort": "exchange of its NMe₂ with the face's O–H", "desorption_barrier_of_the_by_product_eV": {"r²SCAN+rVV10": 0.83, "rev-vdW-DF2": 0.69, "optB88-vdW": 0.81, "HSE06-D3(BJ)": 0.71, "ωB97M-V": 0.89, "spread": "0.20 eV (24%)"}, "vibrations": "calculated", "notes_on_the_results": {"doubts": ["No barrier was found on the path to its product, so its rate is an upper limit."]}}, "log10_rate_of_the_fastest_reaction_per_site_per_second": {"r²SCAN+rVV10": [4.1, 4.1, 4.0], "rev-vdW-DF2": [4.1, 4.1, 4.0], "optB88-vdW": [4.1, 4.1, 4.0], "HSE06-D3(BJ)": [4.1, 4.1, 4.0], "ωB97M-V": [4.1, 4.1, 4.0], "spread": [0.0, 0.0, 0.0]}, "other_reactions": [{"equation": "Ge–H* + Hf(NMe₂)₄ → Ge–Hf(NMe₂)₃* + HNMe₂", "r²SCAN+rVV10": {"the_same_with_the_product_settled_to_a_lower_form_which_the_rates_do_not_use_eV": -0.64}}]}, "HfO₂": {"cell": "1.19 nm², 105 atoms before the gas, 1×1 k-points and 540 eV", "doubts": ["Some of these results are doubtful; see the notes after them."], "whole_molecule": {"held_by": "1 bond between its Hf and the face's O, 1 bond between its N and the face's Hf and 1 hydrogen bond between its N and the face's H", "shortest_distances_Å": {"its Hf to the face's O": 2.13, "its N to the face's Hf": 2.33, "its N to the face's H": 1.88}, "its_most_stretched_bond": "Hf–N, by 11%", "bader_charge_of_the_bound_molecule_e": 0.07, "binding_energy_eV": {"r²SCAN+rVV10": -2.19, "rev-vdW-DF2": -1.83, "optB88-vdW": -2.14, "HSE06-D3(BJ)": -2.18, "ωB97M-V": -2.24, "spread": "0.41 eV (19%)"}, "vibrations": "calculated", "desorption": {"log10_rate_constant_per_second": {"r²SCAN+rVV10": [-2.5, 2.2, 5.5], "rev-vdW-DF2": [1.7, 5.7, 8.3], "optB88-vdW": [-1.9, 2.7, 5.9], "HSE06-D3(BJ)": [-2.4, 2.3, 5.5], "ωB97M-V": [-3.2, 1.7, 5.0], "spread": [4.9, 4.0, 3.3]}}}, "fastest_reaction_by_r²SCAN+rVV10_at_250_C": {"equation": "O–H* + Hf(NMe₂)₄ → O–Hf(NMe₂)₃* + HNMe₂", "doubts": ["Some of these results are doubtful; see the notes after them."], "sort": "exchange of its NMe₂ with the face's O–H", "lengths_at_its_top_Å": {"O–H, parting": 1.1, "H–N, forming": 1.5, "Hf–O, forming": 2.56}, "barrier_eV": {"r²SCAN+rVV10": 0.13, "rev-vdW-DF2": 0.16, "optB88-vdW": 0.12, "HSE06-D3(BJ)": 0.13, "ωB97M-V": 0.11, "spread": "0.05 eV (38%)"}, "desorption_barrier_of_the_by_product_eV": {"r²SCAN+rVV10": 1.08, "rev-vdW-DF2": 0.94, "optB88-vdW": 1.08, "HSE06-D3(BJ)": 0.92, "ωB97M-V": 1.17, "spread": "0.25 eV (23%)"}, "vibrations": "calculated and estimated", "notes_on_the_results": {"doubts": ["Another proposed path, which might be lower, came to nothing in DFT."]}}, "log10_rate_of_the_fastest_reaction_per_site_per_second": {"r²SCAN+rVV10": [4.1, 4.1, 4.0], "rev-vdW-DF2": [4.1, 4.1, 3.9], "optB88-vdW": [4.1, 4.1, 4.0], "HSE06-D3(BJ)": [4.1, 4.1, 4.0], "ωB97M-V": [4.1, 4.1, 4.0], "spread": [0.0, 0.0, 0.1]}, "other_reactions": [{"equation": "Hf(NMe₂)₄ → HfC₈H₂₄N₄(H)*, with what it took from the face in brackets", "no_result": "DFT followed it, but its top, its product or its rate was unsound, so its values are left out. As calculated it wasn't clearly faster than those that are given, though it might be."}, {"equation": "Hf(NMe₂)₄ → Hf(NMe₂)₃* + NMe₂*", "no_result": "DFT followed it, but its top, its product or its rate was unsound, so its values are left out. As calculated it wasn't clearly faster than those that are given, though it might be."}], "notes_on_the_results": {"doubts": ["The face has rearranged under the bound molecule, in that 1 of its Hf–O bonds parted. The binding includes that, and no barrier to it was searched for."]}}}, "comparison": {"about": "These are calculated steps on ideal slabs, and no forecast of whether or where a film grows, even where the methods agree. A rule that we built on such steps called 22 of 50 published cases of selective deposition rightly (44%), where always saying “no selectivity” gets 25. What follows comes from the same states as the rates above. The precursor's uptake is how often an empty site gains it for at least a second. Where the bound molecule stays that long, every collision is assumed to count, less any that a calculated saddle before that state turns back. Otherwise it's the collisions times the chance of its likeliest reaction that leaves its central atom there. It has a range where a product can fall back or carry that atom off, or where the whole molecule, if it ignored its neighbours, would fill most sites but leaves within a second, as the further step that uses that state up takes a second or no time. Where r²SCAN+rVV10 has a by-product leave within that second, its calculated exit is the further step, and gives no range.", "log10_of_the_precursor's_uptake_on_hydroxylated SiGe_over_that_on_HfO₂": {"r²SCAN+rVV10": [0.0, 0.0, 0.0], "rev-vdW-DF2": [0.0, 0.0, 0.2], "optB88-vdW": [0.0, 0.0, 0.0], "HSE06-D3(BJ)": [0.0, 0.0, 0.0], "ωB97M-V": [0.0, 0.0, 0.0], "spread": [0.0, 0.0, 0.2]}, "at_250_C": "By r²SCAN+rVV10, on hydroxylated SiGe the precursor is taken up by reacting (O–H* + Hf(NMe₂)₄ → O–Hf(NMe₂)₃* + HNMe₂), at about 10^4 s⁻¹. On hydroxylated SiGe DFT didn't search for a barrier on the way to that path's start, so the rate may be too high. On HfO₂ the precursor is taken up by reacting (O–H* + Hf(NMe₂)₄ → O–Hf(NMe₂)₃* + HNMe₂), at about 10^4 s⁻¹. Its calculated uptake is within tenfold on the two by all 5 methods. It's over 1 s⁻¹ on both by all 5 methods."}, "run_times": {"about": "Measured hours of all the calculations that this pair draws on, most of which other records share. A card is a GPU.", "programs": ["dft", "dft", "PET-MAD-S 1.6.0", "dft-python", "simple-dftd3 1.7"], "r²SCAN+rVV10": {"core_hours": 378.16}, "rev-vdW-DF2": {"core_hours": 11.52}, "optB88-vdW": {"core_hours": 14.14}, "HSE06-D3(BJ)": {"core_hours": 36.79, "card_hours": 0.06}, "ωB97M-V": {"core_hours": 321.66, "card_hours": 0.14}, "searches, and other runs": {"core_hours": 279.12, "card_hours": 0.26}}}